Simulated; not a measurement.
{"formula": "Hf5Fe4Ir", "space_group": "P4/mmm", "property": "plasma frequency and Fermi velocity", "method": {"name": "r²SCAN", "program": "The DFT code and BoltzTraP2 26.3.1", "known_error": "In our tests on 28 metals, its plasma frequencies missed the measured ones by 13% in the median and were mostly too high, most of all in the magnets Fe and FeSn, at 1.7 and 2.6 times the measured."}, "notes": ["BoltzTraP2 interpolated the bands from 816 irreducible k-points. The sums over the Fermi surface are at 300 K, without spin–orbit coupling, averaged over magnetic domains. The plasma frequency is Drude's, unscreened. All electrons are taken to have one mean free path λ, which isn't calculated. Correlations that make electrons heavier are left out.", "These are the figures of the magnetic order that is given, and can change much with that order.", "The remaining notes are on the crystal's structure and ground state.", "r²SCAN puts the magnetic metals Cr, Fe and Co too low in energy beside many of their compounds, so one that has been made can seem unstable, most of all where that element is among its competing phases.", "r²SCAN can give a metal moments that are too large, or that the real one lacks, and can choose the wrong order."], "caution": "The crystal's structure or ground state is in some doubt; see the notes after the results.", "structure": {"cell": {"a": 3.154, "c": 15.979}, "sites": [["Hf", "1a", 0, 0, 0], ["Hf", "2g", 0, 0, 0.1961], ["Hf", "2g", 0, 0, 0.3924], ["Fe", "2h", 0.5, 0.5, 0.0989], ["Fe", "2h", 0.5, 0.5, 0.2983], ["Ir", "1d", 0.5, 0.5, 0.5]], "relaxed_in": "r²SCAN", "starting_structure": "a calculated one from the Alexandria database"}, "values": {"plasma_frequency_eV": 3.26, "rms_fermi_velocity_1e5_m_per_s": 4.32, "resistivity_times_mean_free_path_1e-16_ohm_m2": 21.7, "lowest_plasma_frequency_eV": 3.07, "highest_plasma_frequency_eV": 3.62, "resistivity_times_mean_free_path_along_best_axis_1e-16_ohm_m2": 19.5, "resistivity_times_mean_free_path_along_worst_axis_1e-16_ohm_m2": 23.0}, "ground_state": {"method": "r²SCAN", "program": "dft", "energy_above_hull_meV_per_atom": 77, "magnetic_order": "antiferromagnetic"}, "notes_on_the_results": {"notes": ["The plasma frequency is 3.07 eV in the ab plane and 3.62 along c, with a root mean square of 3.26. On their own k-mesh, these sums have 0.35 states per eV and atom at the Fermi level.", "The resistivity times λ is 23.0 × 10⁻¹⁶ Ω m² in the ab plane and 19.5 along c, with a harmonic mean of 21.7.", "The remaining notes are on the crystal's structure and ground state.", "In its magnetic order, a distortion strains the crystal by up to 0.8%, which is averaged out in the structure that is given."]}, "run_times": {"this_property": ["r²SCAN single point with band energies, 9 runs (20 atoms, 288 k-points, spin-polarised): from 93 s (bands at 272 k-points) to 7.8 min (bands at 320 k-points) on 16 vCPUs, summing to 34 min.", "BoltzTraP2, band interpolation and Boltzmann transport, 4 runs (20 atoms): from 7 s (26 bands, 128 irreducible k-points) to 14 s (30 bands, 816 irreducible k-points) on 4 vCPUs (AMD EPYC), summing to 37 s.", "Together these used 9.0 vCPU-hours."]}}